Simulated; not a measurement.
{"material": "amorphous Sb₂₃Ge₇Se₄₆Te₂₄", "nominal_atomic_percent": {"Ge": 7.0, "Sb": 23.0, "Se": 46.0, "Te": 24.0}, "how_its_cells_were_made": "A learned potential (a NEP) cooled 6 melts of about 100 atoms (starting temperature 1200 K) at 0.7 K/ps, under 0.3 GPa, and another, PET-MAD, annealed them. VASP, in r²SCAN+rVV10 without spin, then relaxed each glass's atoms and volume at 0 K. The melts were cooled under a load, which was chosen to bring six trial glasses near their measured densities. So fast a quench leaves more disorder than a real glass has, and the composition may really crystallise or unmix.", "cell": "Number 3 of 6. One cell's values scatter about the glass's.", "atoms_in_the_cell": {"Ge": 7, "Sb": 22, "Se": 44, "Te": 23}, "structure": {"method": "A learned potential's quench, last relaxed in r²SCAN+rVV10 by our DFT code.", "cubic_cell_side_angstrom": 14.448, "positions_angstrom": {"Ge": [[7.0, 7.22, 9.32], [9.45, 5.55, 11.8], [7.81, 12.95, 1.2], [3.24, 13.67, 4.95], [0.4, 8.74, 0.91], [9.83, 13.73, 8.99], [13.89, 9.4, 9.16]], "Sb": [[1.25, 3.82, 4.67], [5.28, 0.21, 13.55], [10.78, 11.72, 2.47], [5.87, 0.6, 9.5], [9.12, 4.92, 7.34], [7.59, 3.72, 0.14], [1.93, 3.38, 8.5], [14.36, 12.38, 4.1], [11.91, 10.8, 6.46], [9.01, 5.5, 3.18], [9.14, 12.96, 12.2], [1.17, 14.15, 11.14], [12.55, 7.83, 3.39], [13.79, 3.32, 0.09], [6.27, 7.79, 5.84], [3.28, 3.42, 12.12], [10.82, 8.33, 10.01], [6.25, 2.12, 5.77], [3.06, 5.62, 1.02], [13.16, 4.72, 7.21], [3.38, 11.6, 13.19], [6.11, 11.61, 4.18]], "Se": [[13.36, 5.75, 13.54], [12.97, 9.05, 11.32], [4.68, 5.19, 13.43], [11.46, 5.72, 1.79], [7.33, 5.3, 10.7], [1.41, 10.94, 1.23], [7.28, 4.83, 5.51], [5.21, 14.02, 6.22], [0.42, 6.06, 5.74], [1.88, 3.29, 0.62], [1.56, 8.36, 8.9], [8.79, 7.53, 7.74], [5.08, 6.89, 7.98], [6.4, 10.33, 6.8], [2.51, 0.29, 13.24], [0.69, 7.17, 2.61], [11.17, 5.7, 10.19], [6.2, 2.83, 8.28], [12.0, 0.2, 8.53], [7.51, 6.13, 1.12], [5.52, 12.6, 1.55], [12.06, 13.11, 5.0], [3.49, 11.36, 4.36], [5.77, 2.13, 11.71], [8.1, 0.42, 14.2], [3.29, 3.48, 6.33], [8.61, 13.54, 6.97], [6.97, 9.24, 10.61], [8.89, 13.39, 3.25], [9.11, 11.17, 0.34], [3.55, 4.83, 9.96], [13.92, 2.49, 6.12], [13.94, 9.88, 5.07], [9.8, 11.6, 9.91], [12.5, 9.13, 1.09], [13.63, 11.63, 8.41], [6.64, 9.28, 2.88], [11.08, 5.31, 5.65], [8.68, 0.69, 10.55], [1.12, 13.66, 6.04], [12.37, 8.13, 7.79], [11.64, 13.88, 12.58], [3.87, 9.01, 13.21], [9.82, 3.66, 13.12]], "Te": [[2.44, 9.94, 7.07], [8.79, 2.76, 2.52], [9.06, 1.4, 5.99], [9.82, 7.81, 13.08], [5.12, 1.85, 2.28], [7.12, 8.37, 12.96], [2.03, 11.47, 10.71], [1.53, 7.97, 13.07], [11.13, 0.4, 0.45], [4.52, 4.49, 3.24], [14.14, 12.23, 14.22], [4.5, 11.02, 8.5], [0.19, 4.93, 11.47], [11.33, 2.62, 8.98], [13.78, 0.03, 1.39], [2.79, 0.68, 9.0], [4.32, 8.52, 2.16], [5.82, 12.42, 11.88], [12.75, 3.72, 2.74], [3.68, 7.33, 4.64], [13.3, 2.56, 11.07], [9.96, 9.5, 4.02], [2.66, 0.78, 2.93]]}}, "density": {"method": "The volume that VASP's r²SCAN+rVV10 gave after the learned potential's quench.", "known_error": "It was about 4% under the measured density in 32 chalcogenide glasses and films.", "g_per_cm3": 5.28}, "thermal_conductivity": {"method": "Calculated by the harmonic theory of Allen and Feldman, in r²SCAN+rVV10 without spin, by our plane-wave PAW DFT code. That relaxed the cell's atoms again at its volume, to 0.003 eV/Å, and found its force constants by perturbation theory, at 300 eV and Γ. They were interpolated to 4×4×4 wavevectors, with the long-ranged forces of the Born charges. A mode's diffusivity sums its couplings to the others by the heat flux, and we gave that sum's delta function a Gaussian's standard deviation of 0.33 meV, which is four spacings of the lower half of the modes. The modes have Bose–Einstein statistics, and the structure is frozen at every temperature. Anharmonicity, the long free paths of sound waves, any electrons' heat and a film's interfaces are left out.", "known_error": "It usually reads low, and it failed its check on changes. For about 35 chalcogenide glasses and films at room temperature, it gave a median of about 0.75 of the measured value, and 0.6 to 1.15 for eight in ten. Most bulk selenides read about 0.7, as did Ge₂Sb₂Te₅, the best-measured film, while one laboratory's films and two Te-rich glasses mostly read high. It followed the changes among bulk Ge–Ga–Se glasses, but among like tellurides it did worse than assuming none. Other temperatures are unchecked, and many such glasses soften or crystallise below 600 K.", "cautions": ["Some of these results are doubtful; see the notes after them."], "at_300_k_w_per_m_k": 0.16, "along_x_y_and_z_at_300_k_w_per_m_k": [0.171, 0.141, 0.169], "by_temperature_w_per_m_k": {"100 K": 0.148, "150 K": 0.155, "200 K": 0.158, "250 K": 0.16, "300 K": 0.16, "400 K": 0.161, "500 K": 0.162, "600 K": 0.162}, "notes_on_the_results": {"cautions": ["In this cell, some interpolated modes away from Γ are imaginary, and are left out."]}}, "dielectric_response": {"method": "Perturbation theory in r²SCAN+rVV10 by our DFT code, on one shifted k-point, with the ions' part from the harmonic modes at Γ. One soft mode can dominate that part in a cell.", "known_error": "These weren't checked against measurements, and defect levels in a quenched cell's gap can inflate them. In 99 chalcogenide cells the electronic constant was a median 6% above that of a method in VASP, and the static one 9%. In this cell, the program warned that the k-points may be too few for this response.", "electronic_dielectric_constant": 11.8, "static_dielectric_constant": 33.4, "mean_born_charges_e": {"Ge": 2.52, "Sb": 3.54, "Se": -1.98, "Te": -0.37}}, "run_times": ["r²SCAN+rVV10 relaxation, perturbation theory with a field and Allen–Feldman sums in our DFT code (96 atoms): 1,052 s on 16 vCPUs (AMD EPYC)."]}